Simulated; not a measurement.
{"formula": "Tl3AsS4", "space_group": "Pnma", "property": "relaxed structure and ground state", "method": {"name": "RPBE", "program": "dft", "in_general": "The crystal is relaxed with density functional theory in a plane-wave PAW code, using RPBE, a GGA functional, with spin. DFT starts from a learned potential's guess (PET-MAD or PET-OMat) where that lies near the starting structure, and from the starting structure too where the guess goes far. A few collinear magnetic orders are tried wherever a moment survives, and the relaxation keeps the starting symmetry unless such an order lowers it. All this is at 0 K, for perfectly ordered crystals, without zero-point energy, spin–orbit coupling, a Hubbard U or long-range dispersion forces.", "caveats": ["Spin–orbit coupling, which is left out, may narrow this gap. In our tests on 202 insulators with thallium, pooled over methods from PBE and r²SCAN to hybrids and G₀W₀, it took 0.15 eV off the gap in the median, and up to 1.0."]}, "structure": {"cell": {"a": 9.978, "b": 12.371, "c": 9.698}, "sites": [["Tl", "4c", 0.0399, 0.25, 0.1213], ["Tl", "8d", 0.0996, 0.5764, 0.3022], ["As", "4c", 0.195, 0.25, 0.5327], ["S", "4c", 0.175, 0.25, 0.7618], ["S", "4c", 0.4905, 0.25, 0.0502], ["S", "8d", 0.1914, 0.6053, 0.9707]], "relaxed_in": "RPBE", "starting_structure": "a measured one from the Crystallography Open Database", "before_relaxation": {"space_group": "Pnma", "cell": {"a": 8.894, "b": 10.855, "c": 9.079}, "sites": [["Tl", "4c", 0.1163, 0.25, 0.1094], ["Tl", "8d", 0.0612, 0.5494, 0.3042], ["As", "4c", 0.2193, 0.25, 0.5256], ["S", "4c", 0.194, 0.25, 0.7662], ["S", "4c", 0.496, 0.25, 0.068], ["S", "8d", 0.1557, 0.5869, 0.9646]]}}, "values": {"volume_Å3_per_atom": 37.41, "density_g_per_cm3": 4.53, "formation_energy_eV_per_atom": -0.32, "band_gap_eV": 2.05, "least_direct_gap_eV": 2.07, "magnetic_order": "none"}, "measured": ["The calculation began from the structure of COD 9001566 (Wilson et al., American Mineralogist 78, 1096, 1993)."], "notes_on_the_results": {"notes": ["Relaxed Tl₃AsS₄: space group Pnma, 32 atoms in the primitive cell, 37.41 Å³ per atom, 4.53 g/cm³", "Neighbours: Tl1 has 3 S (2 at 3.05 and 1 at 3.22 Å) [TlS₃, with angles of 72 and 100°; 1 more S at 3.74 Å]. Tl2 has 5 S at 3.13 to 3.54 Å. As has 4 S (1 at 2.19, 2 at 2.20 and 1 at 2.23 Å) [AsS₄ tetrahedron]. S1 has 1 As at 2.23 Å and 4 Tl (2 at 3.13 and 2 at 3.54 Å). S2 has 1 As at 2.19 Å and 3 Tl (1 at 3.22 and 2 at 3.35 Å). S3 has 1 As at 2.20 Å and 3 Tl (1 at 3.05, 1 at 3.36 and 1 at 3.47 Å). The shortest Tl–As distance is 3.75 Å.", "DFT ends in this structure from a learned potential's guess, which lay near the starting structure.", "Formation energy: −0.320 eV per atom, from hcp Tl (space group P6_3/mmc), grey As (space group R-3m) and orthorhombic S₈ (space group Fddd).", "Magnetism: no moments survive from a start with parallel spins.", "Band gap (RPBE): 2.05 eV, indirect, from Γ to the zone-boundary point k = (0, 0, 0.5). The least direct gap is 2.07 eV, at Γ. Spin–orbit coupling, which is left out, may narrow this gap. In our tests on 202 insulators with thallium, pooled over methods from PBE and r²SCAN to hybrids and G₀W₀, it took 0.15 eV off the gap in the median, and up to 1.0. Here k is in the reciprocal axes of the conventional cell."]}, "run_times": {"this_calculation": ["The learned potential PET-MAD, first guess at the structure, which DFT may not use (32 atoms): 12 s on 4 vCPUs (Intel Xeon).", "RPBE single point (32 atoms, 18 k-points, spin-polarised): 31 s on 4 vCPUs (AMD EPYC).", "RPBE relaxation, 3 runs (32 atoms): from 7 s (8 k-points, 2 steps) to 60 s (18 k-points, 11 steps) on 16 vCPUs, summing to 90 s.", "RPBE single point with band energies, 2 runs (32 atoms, 8 k-points): 10 s (bands at 18 k-points) and 20 s (bands at 46 k-points) on 16 vCPUs (AMD EPYC).", "Together these used 35 vCPU-minutes."]}}